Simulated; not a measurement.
{"formula": "C4H8Cl4N3O2P3", "space_group": "Cc", "property": "spin–orbit splittings at the band edges", "method": {"name": "r²SCAN with spin–orbit coupling", "program": "dft", "known_error": "In our tests on 11 semiconductors with no atom heavier than tellurium, r²SCAN's split-off energies were typically 5% under the measured ones (in Carrier and Wei, arXiv:cond-mat/0403409), while its gaps are usually too narrow, and its spin splittings have had only one test against measurement (Sakano et al., arXiv:1205.3005)."}, "notes": ["The bands, and so the gap, were made self-consistent with spin–orbit coupling, with no atom moved.", "Coordinates of k are in the reciprocal axes of the conventional cell.", "The remaining notes are on the crystal's structure and ground state.", "In a crystal of molecules, the gap in r²SCAN+rVV10 was typically 35 to 45% narrower than by G₀W₀ in our tests."], "structure": {"cell": {"a": 14.617, "b": 5.993, "c": 15.366, "beta": 109.48}, "sites": [["C", "4a", 0, 0.0745, 0], ["C", "4a", 0.0163, 0.1756, 0.5015], ["C", "4a", 0.0461, 0.2637, 0.6001], ["C", "4a", 0.4249, 0.2069, 0.942], ["H", "4a", -0.006, 0.2151, 0.6337], ["H", "4a", 0.0506, 0.4455, 0.601], ["H", "4a", 0.0661, 0.1643, 0.037], ["H", "4a", 0.074, 0.2083, 0.4725], ["H", "4a", 0.1169, 0.1983, 0.6415], ["H", "4a", 0.3659, 0.227, 0.9703], ["H", "4a", 0.4375, 0.0299, 0.935], ["H", "4a", 0.4439, 0.3826, 0.53], ["P", "4a", 0.1918, 0.2616, 0.2995], ["P", "4a", 0.2783, 0.2622, 0.1659], ["P", "4a", 0.3752, 0.4479, 0.3359], ["O", "4a", 0.3919, 0.2932, 0.8477], ["O", "4a", 0.47, 0.3406, 0.4055], ["N", "4a", 0.1855, 0.2226, 0.1952], ["N", "4a", 0.2846, 0.3778, 0.3666], ["N", "4a", 0.3702, 0.3807, 0.2344], ["Cl", "4a", 0.0722, 0.4281, 0.2983], ["Cl", "4a", 0.171, 0.0339, 0.8528], ["Cl", "4a", 0.2356, 0.4295, 0.0451], ["Cl", "4a", 0.3175, 0.0326, 0.6254]], "relaxed_in": "r²SCAN+rVV10", "starting_structure": "a measured one from the Crystallography Open Database"}, "values": {"r²SCAN_gap_without_the_coupling_eV": 4.72, "r²SCAN_gap_with_the_coupling_eV": 4.72, "valence_top_at": "near k = (0.5, 0.5, −0.33)", "conduction_bottom_at": "near k = (0.5, 0.42, 0.21)", "valence_spin_splitting_meV": 0, "valence_spin_splitting_coefficient_α_eV_Å": "under 0.05", "conduction_spin_splitting_meV": 1}, "ground_state": {"method": "r²SCAN+rVV10", "program": "dft", "energy_above_hull_meV_per_atom": 176, "magnetic_order": "none"}, "notes_on_the_results": {"notes": ["Without the coupling, neither edge is a threefold level that lies clear of the other bands, so no split-off energy is given.", "Spins at the valence edge: the band's two branches lie within 1 meV of each other. Near the zone-boundary point k = (0.5, 0.5, −0.5) they have no splitting that is linear in k, or one with a coefficient under 0.05 eV Å. The fit gives about 0.013, which is too small to be resolved here.", "Spins at the conduction edge: the band's two branches lie within 1 meV of each other. The edge lies 0.126 Å⁻¹ from the zone-boundary point k = (0.5, 0.5, 0), where time reversal makes them meet, and 2.3 meV lower than the band there. That is more than the splitting, so the edge has been moved by something else, and no linear coefficient describes it."]}, "run_times": {"this_property": ["r²SCAN single point, 2 runs (48 atoms): 12 s (25 k-points) and 48 s (100 k-points) on 16 vCPUs (Intel Xeon).", "r²SCAN single point with band energies, 2 runs (48 atoms, 25 k-points): 21 s (bands at 39 k-points) and 66 s (bands at 60 k-points) on 16 vCPUs.", "r²SCAN+SOC single point with band energies (48 atoms, 25 k-points, with a search for the band edges over many further k-points): 2.8 min on 16 vCPUs (Intel Xeon).", "Together these used 83 vCPU-minutes."]}}